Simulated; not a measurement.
{"formula": "Hf2ZrNi3PdAs4", "space_group": "Pm", "property": "orbital make-up of the electronic states", "method": {"name": "r²SCAN, with Löwdin's projections of the states", "program": "our DFT code", "known_error": "In our tests on 61 crystals, our DFT code and VASP agreed within 0.05 eV on a centre and 1 point on a share nine times in ten, but another choice of orbitals often changes a share by 10 to 60% of itself, and typically moves a centre by 0.1 eV, or by 0.3 for an early metal's d and 0.7 for a metal's p."}, "notes": ["Our DFT code projects the states on free atoms' orbitals, made orthogonal by Löwdin's method, and our own script averages over energy, so counts and shares are approximate.", "A shell's centre is the mean energy of the middle 80% of its filled states, over all its element's atoms, and its marks are the means around their 10% and 90% points. Its count includes its share of the bonds, so a formally empty shell has one too.", "Energies are from the Fermi level, and states are counted down to −12 eV, or −17 for Hf 5d, Zr 4d, As 4s and As 4p. A shell may have gaps between its marks, so its centre is a mean and needn't be a level. Weight in a distant band can pull a mark far out, and the centre too.", "Densities of states are of both spins, and are converged to about 5%, except beside narrow peaks and in dips. Those at the Fermi level are averaged over about 0.1 eV, so beside a steep edge they take in its tail.", "The rest of the states lies in shells that aren't named, such as most elements' outer s, or in no orbital, as between the atoms. Most metals' empty p shells aren't projected on, so their neighbours' counts and shares take in part of that weight.", "These states are calculated without spin–orbit coupling, which would split Hf 5d."], "values": {"filled_shells": {"Hf 5d": {"electrons_per_atom": 3.1, "centre_eV": -3.38, "lower_mark_eV": null, "upper_mark_eV": -0.9}, "Zr 4d": {"electrons_per_atom": 3.2, "centre_eV": -3.08, "lower_mark_eV": -8.1, "upper_mark_eV": -0.8}, "Ni 3d": {"electrons_per_atom": 8.9, "centre_eV": -2.28, "lower_mark_eV": -4.1, "upper_mark_eV": -1.0}, "Pd 4d": {"electrons_per_atom": 9.2, "centre_eV": -3.83, "lower_mark_eV": -5.7, "upper_mark_eV": -1.8}, "As 4s": {"electrons_per_atom": 1.5, "centre_eV": -12.33, "lower_mark_eV": -13.2, "upper_mark_eV": -8.3}, "As 4p": {"electrons_per_atom": 3.8, "centre_eV": -4.47, "lower_mark_eV": -6.6, "upper_mark_eV": -1.5}}, "states_at_the_fermi_level_per_eV_per_atom": 0.12, "mean_states_per_eV_per_atom_in_ranges_from_the_fermi_level": {"−1.5 to 0 eV": 0.59, "−0.3 to 0 eV": 0.15, "0 to 0.3 eV": 0.38, "0 to 1.5 eV": 0.48}, "shares_at_the_fermi_level_percent": {"Ni 3d": 33, "Hf 5d": 24, "As 4p": 18, "Zr 4d": 15, "Pd 4d": 4, "As 4s": 1, "the rest": 5}, "states_at_the_fermi_level_per_eV_per_atom_of_its_element": {"Hf 5d": 0.16, "Zr 4d": 0.2, "Ni 3d": 0.14, "Pd 4d": 0.057, "As 4s": 0.004, "As 4p": 0.059}}, "structure": {"cell": {"a": 6.543, "b": 3.811, "c": 7.308, "beta": 90.14}, "sites": [["Hf", "1a", 0, 0, 0], ["Hf", "1b", 0.0614, 0.5, 0.3815], ["Zr", "1a", 0.5133, 0, 0.8724], ["Ni", "1a", 0.9116, 0, 0.6301], ["Ni", "1b", 0.1542, 0.5, 0.7484], ["Ni", "1b", 0.703, 0.5, 0.1284], ["Pd", "1a", 0.3922, 0, 0.2604], ["As", "1a", 0.2827, 0, 0.5825], ["As", "1a", 0.7763, 0, 0.3195], ["As", "1b", 0.2912, 0.5, 0.0543], ["As", "1b", 0.789, 0.5, 0.7919]], "relaxed_in": "r²SCAN", "starting_structure": "a calculated one from the Open Quantum Materials Database"}, "ground_state": {"method": "r²SCAN", "program": "our DFT code", "energy_above_hull_meV_per_atom": 28, "magnetic_order": "none"}, "notes_on_the_results": {"notes": ["Part of Hf 5d lies far down, among the s bands, which pull its lower mark down to −8.8 eV, so that isn't given as a value.", "Within 1.5 eV of the Fermi level the density of states, per eV and atom and averaged over about 0.1 eV, is highest (1.06) at −0.80 eV. Within 1.5 eV of the Fermi level it is lowest (0.11) at −0.05 eV."]}, "run_times": {"this_property": ["Our DFT code, r²SCAN single point with density of states (11 atoms, 270 k-points, 1,530-point k-mesh for the density of states): 3.1 min on 16 vCPUs (Intel Xeon)."]}}